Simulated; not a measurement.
{"formula": "ZnSc2S4", "space_group": "Fd-3m", "property": "band gap under pressure", "method": {"name": "r²SCAN, from cells of slightly less and more volume with the shape and atoms relaxed, at 0 K", "program": "dft", "known_error": "In our tests of r²SCAN on nine mostly stiff crystals without moments, the gap's dE/d ln V was on average 1.0 eV from the measured one and its dE/dP 7 meV per GPa, though a soft crystal's error per GPa can be many times that."}, "caution": "The crystal's structure or ground state is in some doubt; see the notes after the results.", "structure": {"origin_choice": 2, "cell": {"a": 10.491}, "sites": [["Zn", "8a", 0.125, 0.125, 0.125], ["Sc", "16d", 0.5, 0.5, 0.5], ["S", "32e", 0.2545, 0.2545, 0.2545]], "relaxed_in": "r²SCAN", "starting_structure": "a calculated one from the Materials Project"}, "values": {"gap_slope_with_pressure_meV_per_GPa": -24.9, "gap_slope_with_log_volume_eV": 2.05, "least_direct_gap_slope_with_log_volume_eV": 2.05, "hydrostatic_bulk_modulus_GPa": 82.3}, "ground_state": {"method": "r²SCAN", "program": "dft", "energy_above_hull_meV_per_atom": 3, "band_gap_eV": 0.93, "magnetic_order": "none"}, "notes_on_the_results": {"notes": ["With 2% less and more volume (steps of 0.02 in ln V), and the shape and atoms relaxed, the pressure changes by +1.72 and −1.57 GPa, which is a bulk modulus of 82.3 GPa.", "The r²SCAN gap changes by −43 meV when squeezed and by +39 meV when stretched, so dE/d ln V is 2.05 eV and dE/dP is −24.9 meV per GPa.", "The gap stays direct, so the least direct gap has nearly the same slope.", "The remaining notes are on the crystal's structure and ground state.", "Learned potentials relaxed some other structures of this formula and put them higher, and DFT didn't calculate them, so one may still be lower.", "At its size, the gap in r²SCAN is typically 20 to 40% too narrow, by our tests, and can be under half the real one."]}, "run_times": {"this_property": ["r²SCAN relaxation in a fixed cell, 3 runs (14 atoms, 5×5×5 k-mesh): from 8 s (1 step) to 12 s (2 steps) on 4 vCPUs (AMD EPYC), summing to 31 s.", "r²SCAN single point with band energies, 3 runs (14 atoms, 5×5×5 k-mesh, bands at 8 k-points): 5 s each on 4 vCPUs (AMD EPYC), summing to 15 s.", "Together these used 3.1 vCPU-minutes."]}}